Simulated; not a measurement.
{"formula": "Fe0.25Cr0.75", "space_group": "Im-3m", "property": "random alloy", "of": {"alloy": "Fe1-xCrx", "x": 0.75}, "method": {"name": "r²SCAN on a special quasirandom cell of 60 atoms, at 0 K and without the entropy of mixing", "program": "The DFT code, and icet 4.0 for the arrangement", "known_error": "In our tests on eight alloys of two metals, the mixing energy missed the measured or fitted one by 17 meV per atom on average, and by 48 in Cu–Au; but only one of those (Fe–V) had Cr, Fe or Co, and in other tests the formation energies of several compounds of these metals were 100 to 200 meV per atom off."}, "notes": ["In our tests on metals, r²SCAN made strong magnets' moments 14% too large on average, and gave moments to many that have no magnetic order, which can also shift a mixing energy.", "The distances are means over each shared site's 8 nearest atoms.", "The formation energy is relative to antiferromagnetic bcc Cr and ferromagnetic bcc Fe.", "r²SCAN puts the magnetic metals Cr, Fe and Co too low in energy beside many of their compounds, so one that has been made can seem unstable, most of all where that element is among its competing phases. In our tests, the formation energies of CoSb, Co₂P, Zr₂Co, HfCo₂, FeGe, FeSi and Cr₃Si lay about 0.1 to 0.2 eV per atom above measured ones, but those of Pt's alloys with Cr or Fe (CrPt₃, FePt, FePt₃ and Fe₃Pt) lay about as far below."], "caution": "Some of these results are doubtful; see the notes after them.", "structure": {"cell": {"a": 2.937}, "sites": [[{"Fe": 0.25, "Cr": 0.75}, "2a", 0, 0, 0]], "relaxed_in": "r²SCAN", "starting_structure": "one between the relaxed Fe and Cr, both begun in the structure of Fe, which is a measured one from the Crystallography Open Database"}, "values": {"mixing_energy_meV_per_atom": 217.7, "interaction_parameter_eV_per_shared_site": 1.161, "formation_energy_eV_per_atom": 0.218, "net_spin_moment_μB_per_atom": null, "mean_sizes_of_spin_moments_in_atomic_spheres_μB": {"Cr": 2.26, "Fe": 2.95}, "density_g_per_cm3": 6.94, "volume_Å3_per_atom": 12.67, "volume_above_vegards_law_percent": 0.0, "mean_nearest_neighbour_distances_Å": {"Fe–Fe": 2.56, "Fe–Cr": 2.54, "Cr–Cr": 2.55}}, "ground_state": {"method": "r²SCAN", "program": "dft", "energy_above_hull_meV_per_atom": 218}, "notes_on_the_results": {"notes": ["One of its two starts of the spins gave no result, and may have been far lower, so its energies are only upper limits.", "The mixing energy takes the end members on the cell's own k-points, and would be 217.9 meV per atom with them on their usual meshes. In our tests on small cells of metals, the k-points left errors of up to 4 meV per atom in the mixing energy.", "The cell's spins were started in the antiferromagnetic order that was found for Cr. Another cell, which was started in Fe's order, gave no result. No other start was tried, so a lower state may exist, and a real alloy's spins may be disordered. The mixing energy is taken from each end member's own lowest state, which for Fe is ferromagnetic.", "The cell's net moment of 0.08 μB per atom doesn't count as a value, since it depends on how this one arrangement shares the atoms between the two directions of spin.", "The structure is the supercell's average, in Fe's symmetry, and the atoms lie up to 0.07 Å from its sites. A learned potential took the relaxation's first steps, and DFT finished it.", "Another structure of this formula, one from Alexandria in space group Cmmm, lies 42 meV per atom below the crystal. That structure has a formation energy of 0.175 eV per atom and 12.9 Å³ per atom, and is listed with 4 atoms in its primitive cell. On its own mesh of k-points, that structure's gap is zero in r²SCAN."]}, "run_times": {"this_property": ["r²SCAN single point, 30 runs: from 1 s (1 atom, 10×10×10 k-mesh, spin-polarised) to 48 s (1 atom, 8,400 k-points, spin-polarised) on 4 vCPUs, summing to 3.5 min.", "r²SCAN single point (60 atoms, 140 k-points, spin-polarised): 76 min on 32 vCPUs (AMD EPYC).", "r²SCAN single point (2 atoms, 4,200 k-points, spin-polarised): 55 s on 16 vCPUs (Intel Xeon).", "r²SCAN relaxation, 9 runs: from 2 s (1 atom, 15×15×15 k-mesh, 2 steps) to 24 s (1 atom, 16,384 k-points, spin-polarised, 4 steps) on 4 vCPUs, summing to 81 s.", "r²SCAN relaxation, 6 runs (spin-polarised): from 34 s (2 atoms, 3,872 k-points, 14 steps) to 4.3 h (60 atoms, 60 k-points, 7 steps) on 16 vCPUs, summing to 4.4 h.", "r²SCAN single point with band energies, 4 runs (spin-polarised): from 4 s (2 atoms, 8,788 k-points, bands at 6 k-points) to 9 s (1 atom, 16,384 k-points, bands at 514 k-points) on 4 vCPUs, summing to 27 s.", "The learned potential PET-OMat, first guess at the structure, which DFT may not use (1 atom): 11 s on 4 vCPUs (Intel Xeon).", "The learned potential PET-OMat, relaxations of the shaken end members, with the choice of their supercell, 2 runs (60 atoms): 15 to 21 s each on 4 vCPUs (Intel Xeon).", "icet and the learned potential PET-OMat, search for a special quasirandom structure, and its relaxation to start DFT from, 2 runs (60 atoms): 18 s each on 4 vCPUs (Intel Xeon).", "r²SCAN relaxation, with its SCF unconverged, 2 runs (60 atoms, 60 k-points, spin-polarised): 64 min to 3.9 h each on 16 vCPUs (AMD EPYC).", "r²SCAN relaxation, out of memory (60 atoms, 60 k-points, spin-polarised): 6 s on 32 vCPUs (AMD EPYC).", "Together these used 191 vCPU-hours.", "Its runs, timed or not, include those on its pure end members."]}}